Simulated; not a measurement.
{"material": "amorphous Zr₆₉Ca₁₉B₇P₅", "nominal_atomic_percent": {"B": 7.0, "Ca": 19.0, "P": 5.0, "Zr": 69.0}, "how_its_cells_were_made": "The learned potential PET-MAD-S 1.6 cooled 6 melts of about 100 atoms (starting temperature 3600 to 4100 K) at 99 to 110 K/ps, with its pressure corrected to DFT's, to 45% of their starting temperature, and then to 300 K in a few ps. VASP, in r²SCAN at one k-point, without spin, then relaxed each glass's atoms and volume at 0 K. So fast a quench leaves more disorder than a real glass has, and the composition may really crystallise or unmix.", "caution": "Some of these results are doubtful; see the notes after them.", "cell": "Number 2 of 6. One cell's values scatter about the glass's.", "atoms_in_the_cell": {"B": 7, "Ca": 19, "P": 5, "Zr": 69}, "structure": {"method": "A learned potential's quench, relaxed in r²SCAN by VASP.", "cubic_cell_side_angstrom": 13.44, "positions_angstrom": {"B": [[6.84, 11.99, 11.06], [1.71, 12.45, 9.78], [3.77, 7.92, 5.49], [6.99, 5.05, 10.73], [3.3, 0.47, 2.83], [0.29, 7.34, 8.83], [9.33, 2.61, 12.24]], "Ca": [[7.43, 9.26, 1.77], [0.4, 11.62, 1.97], [12.18, 2.71, 5.66], [6.61, 6.35, 0.06], [1.51, 3.51, 13.05], [9.4, 12.2, 1.65], [13.41, 11.06, 5.66], [5.16, 9.45, 12.62], [3.42, 10.42, 4.84], [7.09, 11.08, 4.83], [10.62, 13.31, 4.76], [2.66, 9.0, 10.36], [10.64, 9.42, 4.09], [1.62, 0.75, 5.5], [4.21, 11.19, 1.95], [8.29, 8.5, 7.15], [13.12, 4.86, 10.96], [0.37, 1.94, 2.44], [9.15, 6.5, 3.06]], "P": [[1.13, 3.86, 4.62], [0.52, 6.45, 13.3], [2.78, 11.08, 12.96], [4.92, 4.64, 4.88], [2.64, 3.2, 9.99]], "Zr": [[2.39, 5.77, 9.31], [11.18, 12.05, 10.46], [8.89, 4.32, 0.61], [4.47, 4.7, 11.75], [12.95, 8.05, 11.46], [3.09, 6.62, 12.9], [8.94, 0.21, 11.8], [1.13, 0.95, 11.13], [3.14, 0.89, 8.55], [11.59, 10.25, 13.11], [12.31, 8.1, 6.68], [7.73, 0.16, 6.91], [3.52, 2.8, 3.61], [6.28, 10.06, 9.73], [1.87, 8.08, 7.05], [10.51, 5.72, 6.14], [5.32, 6.87, 9.91], [5.27, 12.11, 7.63], [11.28, 6.67, 9.1], [8.28, 1.64, 1.14], [12.54, 5.93, 4.08], [6.3, 0.55, 9.67], [4.65, 9.09, 7.45], [3.93, 12.22, 10.77], [12.4, 7.84, 1.57], [5.73, 0.37, 2.28], [5.78, 7.28, 4.37], [8.47, 2.57, 9.69], [9.64, 4.96, 11.31], [3.67, 7.88, 2.4], [2.78, 3.62, 6.93], [6.11, 13.16, 12.99], [8.76, 2.93, 6.48], [6.91, 2.86, 12.07], [13.3, 9.92, 9.0], [1.43, 5.6, 2.14], [5.66, 2.56, 6.48], [0.61, 11.4, 11.63], [11.72, 5.35, 0.72], [8.46, 11.68, 9.12], [8.02, 5.49, 8.59], [0.35, 2.77, 8.68], [0.16, 5.43, 7.11], [0.94, 8.33, 3.71], [10.75, 3.79, 8.48], [4.53, 5.36, 2.19], [4.69, 0.17, 4.93], [13.33, 13.21, 8.45], [2.64, 6.01, 4.74], [11.17, 2.46, 0.45], [6.76, 3.65, 3.09], [11.99, 13.29, 13.09], [8.47, 10.58, 12.09], [5.27, 3.81, 9.15], [10.91, 11.07, 7.57], [4.14, 1.67, 11.58], [10.24, 9.27, 10.0], [10.03, 7.71, 12.88], [11.45, 1.89, 10.85], [2.85, 0.2, 0.41], [7.37, 5.29, 5.71], [7.6, 1.13, 4.31], [1.59, 8.88, 0.51], [10.35, 0.66, 8.25], [4.65, 6.11, 7.09], [2.47, 11.38, 7.87], [9.82, 3.34, 3.33], [7.89, 7.54, 10.91], [4.57, 2.81, 0.78]]}}, "density": {"method": "The volume that VASP's r²SCAN gave after the learned potential's quench.", "known_error": "Against 31 measured amorphous metals it was 3% high on average, and its root-mean-square error in a change was 9%.", "g_per_cm3": 4.98}, "resistivity": {"method": "Calculated by the Kubo–Greenwood formula, in r²SCAN without spin, by our plane-wave PAW DFT code, at 500 eV on a shifted 3×3×3 mesh. The formula's delta function is broadened to a half-width of 0.1 eV at 1/e of its height. The conductivity is averaged over the axes. The structure is VASP's relaxed one, with no thermal motion, so the temperature enters only by the Fermi function. Spin–orbit coupling, localisation beyond the cell, and a real sample's impurities, voids and surfaces are left out.", "known_error": "It narrowly missed our bar on 93 measured amorphous metals with under 40% of Mn, Fe and Co. It was about 10% low on average, and the root-mean-square error of the logarithm was 26% (32% among films), against 53% for one constant. By a split made afterwards, the 71 that are based on transition metals give 21% against 28%, with 83% of clearly different pairs in the right order, where our bar is 85%. All ten that measure over 300 µΩ cm came out at 0.4 to 0.7 of that. Only one of the 93 held nitrogen, and none was a boride or phosphide of an early transition metal.", "at_300_k_microohm_cm": 219.0, "at_other_broadenings_microohm_cm": {"0.05 eV": 217.0, "0.2 eV": 209.0, "0.4 eV": 190.0}, "notes_on_the_results": {"cautions": ["The ten checked alloys that were calculated at over 200 µΩ cm came out at 0.5 to 1.4 of their measured values, and mostly too low."]}}, "density_of_states": {"method": "Our sums over the same levels, in r²SCAN without spin, by our plane-wave PAW DFT code, each broadened by exp(−x²/s²) with s = 0.15 eV, and counting both spins.", "known_error": "It wasn't checked against measurements. A measured Sommerfeld coefficient is larger than the bare one, by the electrons' coupling to vibrations and spins.", "at_the_fermi_level_per_ev_and_atom": 0.96}, "notes_on_the_results": {"caution": ["Some or all of this alloy's cells have partly unmixed, into domains about as wide as a cell. So the values can depend on the cell's size, and needn't be a uniform glass's."]}, "run_times": ["r²SCAN ground state and Kubo–Greenwood sums in our DFT code (100 atoms): 454 s on 16 vCPUs (AMD EPYC)."]}